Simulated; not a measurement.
{"formula": "LiCaCrF6", "space_group": "P312", "property": "magnetic ground state among collinear orders", "method": {"name": "r²SCAN+U (U = 1 eV on Cr)", "program": "dft", "known_error": "On oxides and halides with a U in our tests, it told rightly whether a magnet has a net moment or is an antiferromagnet in 158 of 184, missed measured ordered moments by 0.3 μB on average, and gave an order to 10 of 11 that really have none. Its competing phases and elements may have used any of our builds. Put on one zero, their energies agreed within 0.13 meV per atom in nine of ten, but about one magnetic run in fifty ended in another state."}, "notes": ["The moments are spins alone, and a site's is that within a sphere whose radius is about 0.4 of its atom's shortest bond.", "In our tests on five chlorides and bromides, the gap in r²SCAN with a U was up to 1.5 eV too narrow. We have tested no fluoride, whose gap may be several eV too narrow."], "caution": "Some of these results are doubtful; see the notes after them.", "values": {"magnetic_order": "ferromagnetic", "kind_of_order_is_decided_in_this_method": false, "net_moment_μB_per_formula_unit": 3.0, "magnetisation_T": 0.32, "site_moments_μB": {"Cr": 2.41}}, "structure": {"cell": {"a": 5.082, "c": 4.899}, "sites": [["Li", "1a", 0, 0, 0], ["Ca", "1d", "1/3", "2/3", 0.5], ["Cr", "1e", "2/3", "1/3", 0], ["F", "6l", 0.3478, 0.0298, 0.2191]], "relaxed_in": "r²SCAN+U (U = 1 eV on Cr)", "starting_structure": "a calculated one from the Alexandria database"}, "ground_state": {"method": "r²SCAN+U", "program": "dft", "energy_above_hull_meV_per_atom": 0}, "notes_on_the_results": {"notes": ["The lowest orders that were compared lie within 1 meV per magnetic atom of each other, so in this method the crystal would order only below about 10 K, if at all, unless other pairs of spins couple more strongly.", "The magnetic order is undecided, since the lowest states are too close to rank with confidence. One of them has opposed spins and no net moment, and the values are for another.", "This is the lowest state found from seven collinear starts. With the full k-points, and relaxed only where that promised a gain, the best other state, in which the share of Cr–Cr pairs that are opposed is all at 4.90 Å and none at 5.08 Å, lies within 0.1 meV per Cr of it. The gap depends on the order: in r²SCAN+U and on the same k-points, another state, with opposed spins and no net moment, has a gap that is 0.11 eV wider."]}}